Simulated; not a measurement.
{"formula": "Zr6AgIn", "space_group": "Pm-3", "property": "plasma frequency and Fermi velocity", "method": {"name": "r²SCAN", "program": "The DFT code and BoltzTraP2 26.3.1", "known_error": "In our tests on 28 metals, its plasma frequencies missed the measured ones by 13% in the median and were mostly too high, most of all in the magnets Fe and FeSn, at 1.7 and 2.6 times the measured."}, "notes": ["BoltzTraP2 interpolated the bands from 195 irreducible k-points. The sums over the Fermi surface are at 300 K, without spin–orbit coupling. The plasma frequency is Drude's, unscreened. All electrons are taken to have one mean free path λ, which isn't calculated. Correlations that make electrons heavier are left out."], "values": {"plasma_frequency_eV": 3.23, "rms_fermi_velocity_1e5_m_per_s": 3.03, "resistivity_times_mean_free_path_1e-16_ohm_m2": 15.7}, "structure": {"cell": {"a": 5.588}, "sites": [["Zr", "6f", 0.247, 0, 0.5], ["Ag", "1a", 0, 0, 0], ["In", "1b", 0.5, 0.5, 0.5]], "relaxed_in": "r²SCAN", "starting_structure": "a calculated one from the Alexandria database"}, "ground_state": {"method": "r²SCAN", "program": "dft", "energy_above_hull_meV_per_atom": 31, "magnetic_order": "none"}, "notes_on_the_results": {"notes": ["On their own k-mesh, these sums have 0.95 states per eV and atom at the Fermi level."]}, "run_times": {"this_property": ["r²SCAN single point with band energies, 2 runs (8 atoms, 250 k-points): 13 s (bands at 88 k-points) and 15 s (bands at 35 k-points) on 4 vCPUs (AMD EPYC).", "r²SCAN single point with band energies, 3 runs (8 atoms, 250 k-points): from 10 s (bands at 195 k-points) to 14 s (bands at 320 k-points) on 16 vCPUs (AMD EPYC), summing to 35 s.", "BoltzTraP2, band interpolation and Boltzmann transport, 3 runs (8 atoms, 10 bands): from 4 s (35 irreducible k-points) to 6 s (88 irreducible k-points) on 4 vCPUs (AMD EPYC), summing to 15 s.", "Together these used 12 vCPU-minutes."]}}